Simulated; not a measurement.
{"formula": "Sr5SnTe6", "space_group": "C2/m", "property": "refractive index and optical absorption", "method": {"name": "r²SCAN+rVV10 by independent particles, moved to HSE06's gap, without excitons, local fields, phonons or spin–orbit coupling", "program": "dft", "known_error": "In our tests on 54 crystals with direct gaps over 1.2 eV, it missed the refractive index measured below the gap by 3% on average, while Abbe numbers were about a quarter too high, and absorption near the edge was often only half the measured."}, "notes": ["If p, d or f levels of Te form a band edge, spin–orbit coupling mixes them, which can brighten a weak or forbidden transition, though not one that parity forbids.", "The onsets share the error of HSE06's gap. In our tests on 150 semiconductors to which it gave 1 to 4 eV, HSE06 missed the measured gap by 0.3 eV on average, and was up to about 1 eV too narrow in ionic ones.", "Coordinates of k are in the reciprocal axes of the conventional cell.", "The remaining notes are on the crystal's structure and ground state.", "The gap in r²SCAN+rVV10 is typically 20 to 30% too narrow, by our tests."], "caution": "Some of these results are doubtful; see the notes after them.", "values": {"refractive_index_at_long_wavelengths": 2.58, "electronic_permittivity": 6.67, "refractive_index_at_589_nm": 2.86, "birefringence_at_long_wavelengths": 0.005, "birefringence_at_589_nm": 0.009, "abbe_number": null, "onset_of_direct_absorption_at_1_per_μm_eV": 2.89, "onset_above_band_gap_eV": 0.45, "onset_of_direct_absorption_at_10_per_μm_eV": 3.28, "direct_absorption_at_589_nm_per_μm": 0, "efficiency_of_an_ideal_solar_cell_0.5_μm_thick_by_direct_absorption_percent": 5.1}, "structure": {"cell": {"a": 8.113, "b": 14.05, "c": 8.114, "beta": 109.47}, "sites": [["Sr", "2a", 0, 0, 0], ["Sr", "4g", 0, 0.333, 0], ["Sr", "4h", 0, 0.1665, 0.5], ["Sn", "2d", 0, 0.5, 0.5], ["Te", "4i", 0.2551, 0, 0.7461], ["Te", "8j", 0.2456, 0.3364, 0.7462]], "relaxed_in": "r²SCAN+rVV10", "starting_structure": "a calculated one from the Alexandria database"}, "ground_state": {"method": "r²SCAN+rVV10", "program": "dft", "energy_above_hull_meV_per_atom": 24, "magnetic_order": "none"}, "notes_on_the_results": {"notes": ["Every transition is moved up by 0.34 eV, which makes the least direct gap 2.74 eV, as in HSE06. The band gap in HSE06 is 2.44 eV, and without phonons nothing is absorbed between the two.", "The transition across r²SCAN+rVV10's least direct gap, at the zone-boundary point k = (0, 1, 0), is forbidden or nearly so: its Kane energy 2|p|²/m is under 0.01 eV. The first transition at that point whose mean Kane energy is 1 eV or more lies 0.77 eV higher.", "The polarisations' onsets lie close together: their spread, from where one reaches 1 per μm to where all do, is 0.06 eV.", "Up to 10 eV, the mean ε₂, smoothed, has peaks of 16 at 4.3 eV and 6.9 at 6.3 eV.", "The mean index rises by 0.2711 from 656 to 486 nm, for an Abbe number of 6.9, which doesn't count, since the crystal absorbs at or near those wavelengths.", "Sunlight (AM1.5G) offers 6.9 mA/cm² above the band gap of 2.44 eV, of which a film 500 nm thick on a mirror, with no reflection at its front, absorbs 2.6 by direct transitions. With only the radiative loss of a perfect absorber with that gap, a film's efficiency would be 5.1%. With so indirect a gap a real film also absorbs with a phonon's help, as silicon does, and could be far more efficient.", "Spin–orbit coupling, which is left out, narrows the least direct gap by 0.07 eV, and may move the onsets by as much."]}, "run_times": {"this_property": ["HSE06 single point with band energies (12 atoms, 3×3×3 k-mesh, bands at 8 k-points): 47 s on 16 vCPUs (AMD EPYC).", "r²SCAN+rVV10 single point with independent-particle optics, 2 runs (12 atoms, 36 k-points): 46 s (1 k-point for the optics, 51 empty bands) and 19 min (99 empty bands) on 4 vCPUs (AMD EPYC).", "Together these used 90 vCPU-minutes."]}}